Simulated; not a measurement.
{"formula": "CaMgSi2O6", "space_group": "C2/c", "property": "the elastic constants, and the bulk, shear and Young's moduli", "method": {"name": "small strains, starting from the crystal as relaxed in r²SCAN+D3", "program": "our DFT code", "run_in": "r²SCAN+D3", "as_run": ["Our DFT code strained the relaxed crystal, in r²SCAN+D3."], "in_general": "The cell is strained slightly along each independent direction, its atoms are relaxed, and the elastic constants are read from the stresses, in the ground state's own method and magnetic order. The moduli are Hill's means for a dense polycrystal at 0 K. They say how a perfect crystal gives at first, and nothing of when it yields or breaks. Our DFT code, VASP or ABINIT gives the forces and stresses, and our own scripts fit the constants to them. Outside our DFT code they also relax the atoms, and they correct VASP's stress for its cutoff."}, "notes": ["Our DFT code strained the relaxed crystal, in r²SCAN+D3."], "structure": {"cell": {"a": 9.718, "b": 8.859, "c": 5.236, "beta": 105.78}, "sites": [["Ca", "4e", 0, 0.1983, 0.25], ["Mg", "4e", 0, 0.5908, 0.25], ["Si", "8f", 0.2136, 0.094, 0.7699], ["O", "8f", 0.1154, 0.412, 0.1424], ["O", "8f", 0.1386, 0.2516, 0.679], ["O", "8f", 0.1488, 0.0188, 0.0051]], "relaxed_in": "r²SCAN+D3", "starting_structure": "a measured one from the Crystallography Open Database"}, "values": {"bulk_modulus_in_GPa": 121, "shear_modulus_in_GPa": 76, "Young's_modulus_in_GPa": 189}, "notes_on_the_results": {"notes": ["Elastic constants in GPa (atoms relaxed under strains of about 1%, x along a and y in the plane of a and b): C₁₁ = 225, C₁₂ = 79.8, C₁₃ = 62.8, C₂₂ = 189, C₂₃ = 66.1, C₃₃ = 286, C₄₄ = 85.1, C₅₅ = 61.6, C₆₆ = 81.8, C₁₅ = 18.7, C₂₅ = 11.2, C₃₅ = 21.9, C₄₆ = 4.5.", "A polycrystal, by Hill's mean: bulk modulus 121 GPa, shear modulus 76.5 GPa, Young's modulus 189 GPa, Poisson's ratio 0.24."]}, "run_times": {"this_calculation": ["Our DFT code, r²SCAN+D3 relaxation in a fixed cell for the elastic constants, 9 runs (20 atoms, 90 k-points): from 12 s (3 steps) to 48 s (7 steps) on 16 vCPUs, summing to 4.2 min."]}}